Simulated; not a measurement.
{"formula": "MnPtSi", "space_group": "P-6m2", "property": "optical response and colour of a metal", "method": {"name": "r²SCAN", "program": "dft", "known_error": "In our tests on 21 metals, its reflectance near 633 nm missed the measured one by 4 percentage points in the median, but by 19 to 28 in copper, TiN and AuAl₂, and in an earlier test by 38 in VN."}, "notes": ["The spectrum is that of independent particles, without local fields or spin–orbit coupling. The free electrons' damping isn't calculated, but taken as 0.1 eV. The transitions between bands are smeared by 0.1 eV, and their lifetimes, which would smooth peaks and dips, are left out.", "A reflectance is a flat surface's at normal incidence, and the colour is that of its mirror reflection in daylight. They and ε are means over polarisations. The film is free-standing and has that mean ε, and the sunlight is AM1.5G. The sphere is far smaller than the wavelength, and a value for a range is a mean over photon energy.", "These are the figures of the magnetic order that is given, and can change much with that order. The plasma energy and colour can be far off if the moments are false.", "The lowest plasmon is taken as the first energy at which ε₁ rises through zero with an ε₂ under 2, or under 5 if that zero is sharp. The strongest peak of energy loss can lie far higher. Over 8 eV ε₁ often grazes zero, so the plasmon can be many eV wide, and another zero could have counted. Its energy hasn't been tested against measurement.", "The remaining notes are on the crystal's structure and ground state.", "r²SCAN can give a metal moments that are too large, or that the real one lacks, and can choose the wrong order.", "r²SCAN's large moments on Mn made several metals' volumes over 5% too large in our tests."], "caution": "The crystal's structure or ground state is in some doubt; see the notes after the results.", "values": {"unscreened_plasma_energy_of_free_electrons_eV": 5.68, "least_unscreened_plasma_energy_over_polarisations_eV": 5.43, "polarisation_of_plasmon_and_onset": "along c", "lowest_plasmon_eV": 11.51, "interband_onset_eV": null, "reflectance_percent": {"450 nm": 48, "550 nm": 49, "633 nm": 48, "650 nm": 47}, "permittivity_at_633_nm": {"ε1": 6.1, "ε2": 18}, "interband_ε2": {"0.5 eV": 14, "0.75 eV": 19, "1 eV": 17, "1.25 eV": 12, "1.5 eV": 13, "2 eV": 18, "3 eV": 13, "5 eV": 9.1}, "colour_CIELAB": {"L*": 75, "a*": 0, "b*": 1, "C*": 1}, "sunlight_absorbed_by_an_opaque_piece_percent": 45, "daylight_through_a_10_nm_film_percent": 25, "width_of_hyperbolic_range_eV": 0.0, "absorption_of_a_small_sphere_in_water_um2_per_um3": {"400 to 700 nm": 14, "700 to 1350 nm": 7.7}, "mean_interband_ε2_from_800_to_2500_nm": 16}, "structure": {"cell": {"a": 4.134, "c": 2.952}, "sites": [["Mn", "1a", 0, 0, 0], ["Pt", "1d", "1/3", "2/3", 0.5], ["Si", "1f", "2/3", "1/3", 0.5]], "relaxed_in": "r²SCAN", "starting_structure": "a calculated one from the Alexandria database"}, "ground_state": {"method": "r²SCAN", "program": "dft", "energy_above_hull_meV_per_atom": 73, "magnetic_order": "ferromagnetic"}, "notes_on_the_results": {"notes": ["The free electrons' plasma energy is 5.68 eV (5.4 across c and 6.1 along c). The plasmon is given for light polarised along c, where the crystal conducts best. That polarisation's ε₁ first rises through zero at 1.62 eV, but with an ε₂ of 13 that is too damped to count as a plasmon. The lowest zero that is sharp, or has little loss, is the plasmon at 11.51 eV.", "Up to 8 eV, the mean ε₂ of the transitions between bands has local peaks of 20 at 0.7 eV, 19 at 2.1 eV and 15 at 3.5 eV. For light polarised along c, the ε₂ of the transitions between bands is already over 1 at 0.3 eV, the lowest energy that is looked at, so no onset is given. A clear window, in which it stays under 1 just above the plasmon, is looked for only where the plasmon lies under 5 eV.", "At 633 nm, depending on the polarisation, it reflects 50% across c and 43% along c, a contrast of 6 points by the unrounded values.", "The absorption of a small sphere of it in water has no strong, clear peak between 0.5 and 5 eV, but rises to 55 μm² per μm³ by 5 eV. The sphere's plasmon needs ε₁ near −3.5 and a small ε₂.", "From 3.58 eV to 4.05 eV, ε₁ is negative for one polarisation and positive for another, and that is the widest of several such stretches. But to count as hyperbolic it has to be larger in size than ε₂ in both, and no such range is 0.05 eV wide. Within that stretch it comes nearest at 3.68 eV, where ε is −0.91 + 15i across c and 2.1 + 12i along c.", "The remaining notes are on the crystal's structure and ground state.", "The crystal lies 73 meV per atom above another structure of this formula, one built by analogy with a form of MnNiSi, in space group Pnma."]}, "run_times": {"this_property": ["r²SCAN single point with independent-particle optics (3 atoms, 5,888 k-points, 46 bands, k·p interpolation between the k-points, spin-polarised): 2.7 min on 4 vCPUs (Intel Xeon)."]}}